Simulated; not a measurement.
{"material": "amorphous SiO₂/largely crystalline HfO₂ with an oxide layer of 75% Sr and 25% Ba", "family": "dipole layers between amorphous silica and largely crystalline hafnia", "design": {"dopant": "Ba", "codopant": "Sr", "share": 75}, "added_cations_1e14_per_cm2": {"Ba": 1.81, "Sr": 5.44}, "method": "Learned potentials made this structure. NEP89 quenched the two films, and PET-MAD relaxed them, and then, with every mass set to 25 u, melted the middle of the stack at 5000 K, held it at 3200 K for 4.5 ps, cooled it to 1400 K in 9 ps and then to 100 K, and relaxed it. r²SCAN at 500 eV (PAW, Γ point, dipole correction) then relaxed it for up to 12 steps, towards 0.12 eV/Å. Atoms tagged 0 stayed where the potentials put them, and those tagged 2 moved as one body. The undoped stacks' and crystalline oxides' values were calculated beforehand in the DFT code, with the same PAW files. A threshold shift is the vacuum step of a blank, which is the same stack with a layer of HfO₂, less this stack's.", "check_against_measurements": "This method missed its check: for six elements, differences between mean shifts were 0.32 V off, where 0.25 was allowed and predicting no change gives 0.44. That supports a large change's direction, and not its size. The other quantities are unchecked. No measured shift was compared for Ba. Measured with Sr alone, in other stacks: the most negative of five caps of unknown dose (Kirsch et al., Applied Physics Letters, 2008), whose shifts were 0.25 to 0.6 V in size (Sivasubramani et al., VLSI Symposium 2007).", "limits": "There is no silicon channel, gate metal or fixed charge, and the layer was put at the interface by hand. The potentials have no explicit long-range electrostatics. PET-MAD's energies favour large dipoles more than r²SCAN's do, so it probably exaggerates differences between layers. The slab's free faces can set its gap. The melt's height is fixed by an assumed volume for each oxide, which the added thickness mostly repeats.", "note": "This is one small glass. Its step scatters from glass to glass by 0.6 to 1.2 V, depending on the layer, so only the mean of many is a prediction. A state's shares are as the DFT code divides it among the atoms, and another division would give other shares.", "zero_of_the_shifts": "The blank only adds HfO₂ to HfO₂, which should shift nothing, yet its vacuum step lies 0.26 ± 0.05 V from that of the stack with no layer, for an unknown cause. So the zero of these shifts is unsure by about that much, and those from the blank were mostly more negative than the measured ones.", "threshold_shift_of_all_cells_V": {"mean": -1.08, "standard_error": 0.088, "cells": 127, "mean_from_the_stack_with_no_layer": -0.823}, "r2SCAN": {"vacuum_step_hafnia_less_silica_eV": 0.621, "slab_gap_eV": 3.373, "highest_filled_state_shares": {"O": 0.95, "Si": 0.0, "Hf": 0.05, "Sr": 0.0, "Ba": 0.0}, "lowest_empty_state_shares": {"O": 0.58, "Si": 0.09, "Hf": 0.02, "Sr": 0.14, "Ba": 0.18}, "threshold_shift_V": -2.244, "largest_force_left_eV_per_angstrom": 0.106, "dopants": {"Ba": {"effective_coordination_number": 4.45, "oxygen_bond_angstrom": 2.663, "share_of_its_oxygens_on_Si": 0.4, "share_of_its_oxygens_on_Hf": 0.6}, "Sr": {"effective_coordination_number": 5.14, "oxygen_bond_angstrom": 2.509, "share_of_its_oxygens_on_Si": 0.65, "share_of_its_oxygens_on_Hf": 0.43}}, "Si_O_Si_bridges": 42, "oxygens_on_one_Si": 12, "O_O_bonds": 0}, "structure_from_the_learned_potentials": {"cell_angstrom": [10.5, 10.5, 29.0], "elements": "O Si O Si O O O Si Si Si Si O O O O O O O Si O O O O O O O O Si Si O O O Si Si Si Si O O O O O Si O Si Si O O Si O O O Si Si Si O O Si O O O O O O O O O O Si Si O O Si O O O O Hf O Hf O Hf O O O O O O O Hf O O O O Hf O Hf Hf Hf Hf Hf O O O O O O O O Hf Hf O O O O O O O O Hf Hf O O Hf O Hf O O Hf O Hf O Hf O O Hf O Hf O Hf Hf O Hf O O Sr O Ba Sr Ba O Sr Sr O O O Sr O O O Sr", "tags": "1110001101110111100011001101110100101100111100011110000000010000010000011221121111111212211212212211222212111121112221121222222221121121221211221111111111111111", "positions_angstrom": [[8.527, 5.432, 12.216], [3.634, 1.251, 12.19], [6.819, 2.448, 10.03], [8.991, 2.382, 6.283], [5.299, 9.043, 7.182], [9.316, 6.219, 5.197], [2.931, 5.842, 12.12], [9.324, 1.436, 11.229], [4.609, 7.704, 7.765], [1.87, 5.656, 10.955], [6.686, 2.182, 11.65], [1.862, 9.753, 9.886], [9.418, 9.768, 7.545], [2.741, 4.401, 18.006], [6.934, 5.602, 9.543], [0.946, 8.466, 12.232], [4.372, 5.132, 9.52], [3.86, 3.095, 8.07], [1.38, 1.75, 6.642], [6.755, 5.609, 5.19], [1.74, 7.134, 10.188], [4.878, 7.617, 9.365], [10.026, 8.776, 5.196], [5.055, 3.831, 5.931], [6.849, 3.495, 12.612], [8.912, 0.957, 9.704], [8.08, 2.36, 7.637], [5.505, 6.181, 10.031], [9.592, 4.679, 11.214], [8.989, 4.176, 14.411], [10.437, 7.407, 7.395], [7.886, 1.15, 12.05], [5.292, 5.45, 5.863], [2.692, 6.386, 6.214], [2.537, 0.675, 9.366], [8.342, 5.941, 8.823], [5.658, 6.632, 11.555], [9.52, 5.404, 9.759], [0.071, 2.704, 6.556], [8.96, 0.892, 5.579], [2.004, 4.5, 9.786], [2.442, 4.326, 16.346], [0.51, 5.219, 11.789], [1.013, 8.573, 10.647], [9.948, 10.167, 6.046], [8.339, 5.241, 7.382], [8.464, 3.611, 5.364], [7.6, 1.51, 8.924], [6.641, 5.493, 14.249], [0.024, 0.685, 11.852], [5.233, 1.598, 11.926], [4.161, 2.634, 6.548], [5.199, 0.071, 7.697], [8.218, 5.172, 5.763], [0.951, 0.298, 6.044], [2.693, 2.35, 5.877], [10.4, 7.28, 5.764], [2.547, 5.174, 7.307], [3.906, 0.121, 8.676], [10.054, 8.598, 9.927], [8.208, 7.57, 8.664], [5.4, 6.366, 7.23], [3.919, 6.022, 5.18], [6.625, 0.3, 8.405], [1.715, 1.569, 8.206], [2.912, 1.517, 10.697], [4.995, 1.237, 6.571], [9.597, 8.398, 8.394], [3.162, 4.442, 8.635], [3.12, 7.67, 7.108], [1.366, 6.71, 5.362], [7.738, 4.624, 13.51], [8.127, 2.737, 20.09], [1.867, 9.728, 23.816], [1.868, 6.23, 23.82], [1.571, 5.718, 16.195], [4.204, 4.529, 19.629], [1.865, 2.728, 23.816], [1.495, 9.942, 18.013], [0.192, 4.436, 18.275], [4.077, 0.961, 19.67], [8.346, 6.334, 19.352], [2.733, 1.179, 18.132], [2.95, 2.818, 19.986], [0.572, 7.997, 18.08], [4.272, 4.48, 21.807], [6.764, 9.87, 16.116], [9.521, 4.486, 21.805], [3.017, 7.979, 23.392], [0.181, 9.784, 20.068], [8.118, 3.97, 17.85], [9.525, 7.978, 21.807], [0.18, 1.091, 18.135], [3.014, 0.979, 23.389], [6.792, 0.981, 22.003], [1.333, 6.161, 18.372], [0.431, 9.728, 22.287], [5.682, 6.23, 22.291], [4.411, 7.97, 19.684], [9.4, 8.074, 19.541], [9.518, 0.985, 21.804], [1.547, 4.48, 22.002], [9.558, 9.732, 23.755], [9.556, 2.733, 23.756], [8.115, 9.7, 19.834], [9.56, 6.23, 23.762], [5.411, 1.036, 18.112], [8.964, 7.934, 14.417], [8.597, 9.341, 15.777], [9.182, 4.526, 19.629], [6.796, 4.482, 22.001], [1.525, 2.961, 16.354], [0.159, 2.675, 20.175], [5.388, 6.176, 20.209], [4.268, 0.98, 21.806], [7.119, 6.23, 23.819], [4.309, 9.731, 23.764], [3.154, 2.215, 13.372], [6.749, 2.675, 18.617], [8.263, 0.981, 23.388], [0.265, 6.263, 20.122], [4.309, 6.228, 23.76], [8.268, 7.979, 23.39], [1.552, 7.98, 22.0], [3.014, 4.478, 23.39], [7.115, 2.732, 23.817], [6.799, 7.979, 22.002], [5.678, 2.731, 22.29], [7.118, 9.729, 23.817], [9.302, 0.941, 19.703], [5.44, 9.822, 20.145], [5.68, 9.729, 22.291], [5.42, 2.676, 20.197], [9.65, 0.343, 15.247], [0.429, 2.73, 22.287], [3.759, 4.138, 15.505], [8.266, 4.481, 23.39], [1.543, 0.979, 22.0], [1.469, 2.732, 18.619], [0.431, 6.231, 22.291], [5.589, 8.145, 18.113], [6.734, 9.828, 18.226], [4.274, 7.986, 21.809], [4.305, 2.73, 23.759], [1.093, 10.413, 13.805], [3.034, 9.487, 19.287], [6.822, 6.08, 17.004], [4.5, 4.447, 13.301], [8.03, 8.098, 12.12], [5.44, 4.19, 18.134], [9.507, 2.537, 16.222], [3.632, 1.368, 15.844], [8.518, 8.597, 17.649], [9.452, 3.097, 11.169], [3.044, 6.461, 19.32], [3.75, 8.148, 11.693], [7.999, 1.098, 18.045], [2.026, 9.965, 16.157], [3.483, 10.229, 12.668], [0.17, 6.166, 14.197]]}, "structure_after_r2SCAN": {"cell_angstrom": [10.5, 10.5, 29.0], "elements": "O Si O Si O O O Si Si Si Si O O O O O O O Si O O O O O O O O Si Si O O O Si Si Si Si O O O O O Si O Si Si O O Si O O O Si Si Si O O Si O O O O O O O O O O Si Si O O Si O O O O Hf O Hf O Hf O O O O O O O Hf O O O O Hf O Hf Hf Hf Hf Hf O O O O O O O O Hf Hf O O O O O O O O Hf Hf O O Hf O Hf O O Hf O Hf O Hf O O Hf O Hf O Hf Hf O Hf O O Sr O Ba Sr Ba O Sr Sr O O O Sr O O O Sr", "tags": "1110001101110111100011001101110100101100111100011110000000010000010000011221121111111212211212212211222212111121112221121222222221121121221211221111111111111111", "positions_angstrom": [[8.449, 5.471, 11.993], [3.7, 1.263, 12.1], [6.856, 2.463, 10.003], [8.991, 2.382, 6.283], [5.299, 9.043, 7.182], [9.316, 6.219, 5.197], [2.896, 5.821, 12.079], [9.383, 1.43, 11.159], [4.609, 7.704, 7.765], [1.847, 5.652, 10.912], [6.75, 2.166, 11.62], [1.868, 9.749, 9.84], [9.418, 9.768, 7.545], [2.763, 4.703, 17.692], [6.931, 5.625, 9.543], [1.044, 8.448, 12.204], [4.376, 5.125, 9.497], [3.86, 3.095, 8.07], [1.38, 1.75, 6.642], [6.755, 5.609, 5.19], [1.743, 7.122, 10.135], [4.876, 7.62, 9.362], [10.026, 8.776, 5.196], [5.055, 3.831, 5.931], [6.903, 3.473, 12.574], [8.93, 0.94, 9.648], [8.08, 2.36, 7.637], [5.488, 6.182, 10.012], [9.589, 4.675, 11.133], [9.069, 4.349, 14.184], [10.437, 7.407, 7.395], [7.957, 1.132, 11.989], [5.292, 5.45, 5.863], [2.692, 6.386, 6.214], [2.536, 0.672, 9.356], [8.342, 5.941, 8.823], [5.603, 6.592, 11.543], [9.562, 5.351, 9.653], [0.071, 2.704, 6.556], [8.96, 0.892, 5.579], [1.998, 4.478, 9.766], [2.484, 4.585, 16.042], [0.478, 5.246, 11.731], [1.047, 8.572, 10.619], [9.948, 10.167, 6.046], [8.339, 5.241, 7.382], [8.464, 3.611, 5.364], [7.608, 1.504, 8.912], [6.657, 5.598, 14.057], [0.116, 0.676, 11.692], [5.314, 1.531, 11.85], [4.161, 2.634, 6.548], [5.199, 0.071, 7.697], [8.218, 5.172, 5.763], [0.951, 0.298, 6.044], [2.693, 2.35, 5.877], [10.4, 7.28, 5.764], [2.547, 5.174, 7.307], [3.906, 0.121, 8.676], [10.071, 8.585, 9.921], [8.208, 7.57, 8.664], [5.4, 6.366, 7.23], [3.919, 6.022, 5.18], [6.625, 0.3, 8.405], [1.715, 1.569, 8.206], [2.95, 1.556, 10.635], [4.995, 1.237, 6.571], [9.597, 8.398, 8.394], [3.162, 4.442, 8.635], [3.12, 7.67, 7.108], [1.366, 6.71, 5.362], [7.757, 4.714, 13.356], [8.142, 3.04, 19.747], [1.903, 10.046, 23.458], [1.904, 6.549, 23.462], [1.652, 5.997, 15.848], [4.237, 4.847, 19.286], [1.901, 3.046, 23.459], [1.514, 10.226, 17.756], [0.219, 4.747, 17.923], [4.107, 1.288, 19.347], [8.368, 6.628, 19.026], [2.741, 1.467, 17.844], [2.977, 3.135, 19.662], [0.569, 8.289, 17.726], [4.308, 4.799, 21.449], [6.733, 10.212, 15.756], [9.558, 4.804, 21.448], [3.054, 8.297, 23.034], [0.209, 10.082, 19.709], [8.158, 4.265, 17.509], [9.561, 8.296, 21.449], [0.207, 1.387, 17.812], [3.05, 1.297, 23.031], [6.829, 1.299, 21.645], [1.356, 6.467, 18.027], [0.468, 10.047, 21.929], [5.719, 6.548, 21.933], [4.428, 8.28, 19.343], [9.423, 8.359, 19.208], [9.554, 1.303, 21.446], [1.583, 4.799, 21.644], [9.594, 10.051, 23.397], [9.592, 3.051, 23.399], [8.145, 9.997, 19.486], [9.596, 6.548, 23.404], [5.421, 1.35, 17.754], [8.856, 8.118, 14.149], [8.538, 9.599, 15.456], [9.22, 4.818, 19.288], [6.833, 4.8, 21.643], [1.555, 3.238, 16.048], [0.171, 2.998, 19.822], [5.417, 6.495, 19.835], [4.304, 1.298, 21.449], [7.155, 6.548, 23.462], [4.345, 10.049, 23.406], [3.231, 2.265, 13.243], [6.78, 2.988, 18.267], [8.3, 1.299, 23.03], [0.296, 6.574, 19.765], [4.345, 6.546, 23.402], [8.304, 8.298, 23.033], [1.588, 8.298, 21.643], [3.05, 4.796, 23.033], [7.152, 3.05, 23.46], [6.835, 8.297, 21.645], [5.715, 3.05, 21.932], [7.154, 10.047, 23.459], [9.32, 1.244, 19.365], [5.487, 10.144, 19.773], [5.716, 10.047, 21.934], [5.45, 2.986, 19.838], [9.7, 0.534, 14.978], [0.465, 3.049, 21.93], [3.824, 4.357, 15.252], [8.302, 4.799, 23.032], [1.579, 1.298, 21.642], [1.5, 3.038, 18.3], [0.467, 6.549, 21.933], [5.571, 8.48, 17.74], [6.734, 10.136, 17.914], [4.31, 8.304, 21.452], [4.342, 3.048, 23.401], [1.184, 10.543, 13.711], [3.051, 9.8, 19.014], [6.845, 6.393, 16.744], [4.567, 4.468, 13.1], [7.842, 8.144, 11.953], [5.462, 4.492, 17.79], [9.558, 2.734, 15.956], [3.796, 1.546, 15.67], [8.486, 8.86, 17.307], [9.49, 3.09, 11.113], [3.072, 6.793, 18.944], [3.709, 8.083, 11.859], [8.015, 1.392, 17.705], [2.148, 10.171, 15.927], [3.516, 10.248, 12.558], [0.151, 6.407, 14.016]]}, "run_times": ["melt and quench of 2 cells with the learned potential PET-MAD, 64 runs (160 atoms): 2,636 to 7,212 s each on 4 vCPUs (AMD EPYC, Intel Xeon).", "r²SCAN relaxation, 127 runs (160 atoms): 93 to 1,221 s each on 16 vCPUs (AMD EPYC, Intel Xeon).", "HSE06 single point, 4 runs (160 atoms): 686 to 1,504 s each on 16 vCPUs (AMD EPYC, Intel Xeon)."]}